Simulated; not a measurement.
{"formula": "LaPd2F11", "space_group": "I4/mcm", "property": "phonon spectrum", "method": {"name": "harmonic phonons by finite displacements in r²SCAN", "program": "Our DFT code for the forces and phonopy 4.13 for the interpolation, with our own scripts for the force constants and sums", "known_error": "In our tests of r²SCAN, 11 of 136 crystals with a measured structure had an imaginary mode, and in 7 crystals whose lowest mode was at 20i to 73i cm⁻¹, VASP's lay within 9 cm⁻¹ of it."}, "notes": ["The force constants are from frozen waves at 4 distinct wavevectors, on a superlattice that is at least 16 Å across.", "The LO–TO splitting is from Born charges and ε∞ found by perturbation theory in our DFT code with r²SCAN.", "The optical frequencies at Γ are without the shift of the longitudinal modes.", "The zone's boundary is listed only where a wave doubles the cell.", "The dispersion's lines are in the reciprocal axes of the conventional cell, and run from Γ up to the wave that doubles the primitive cell. A point with * is interpolated, which is least sure for the lowest branches, and can make a real mode imaginary. At ζ = 0 the longitudinal modes have their shift for that direction.", "A negative frequency is an imaginary one.", "Wavevectors q are in the reciprocal axes of the conventional cell.", "The remaining notes are on the crystal's structure and ground state.", "In our tests on compounds of Rh, Ir, Pd, Pt or Au with oxygen or a halogen, the gap in r²SCAN was typically 30 to 50% narrower than HSE06's, which may itself be too wide."], "caution": "Some of these results are doubtful; see the notes after them.", "structure": {"cell": {"a": 8.854, "c": 10.562}, "sites": [["La", "4a", 0, 0, 0.25], ["Pd", "8h", 0.1615, 0.6615, 0], ["F", "4d", 0, 0.5, 0], ["F", "8h", 0.3082, 0.8082, 0], ["F", "32m", 0.0589, 0.2257, 0.3708]], "relaxed_in": "r²SCAN", "starting_structure": "a calculated one from the Alexandria database"}, "values": {"has_imaginary_modes": true, "most_imaginary_frequency_cm-1": -63, "most_imaginary_at": "q = (0, 0, 1)", "highest_frequency_cm-1": 691, "optical_frequencies_at_gamma_cm-1": [-61, -45, 53, 60, 60, 77, 77, 85, 87, 90, 102, 102, 114, 114, 116, 116, 126, 126, 146, 151, 151, 156, 166, 172, 172, 180, 180, 186, 188, 194, 194, 208, 208, 208, 208, 226, 226, 227, 229, 229, 246, 246, 249, 250, 254, 255, 255, 262, 273, 273, 280, 280, 285, 289, 291, 297, 297, 306, 311, 515, 515, 538, 541, 544, 545, 545, 549, 549, 557, 559, 560, 560, 567, 583, 583, 599, 607, 683, 683, 687, 688], "highest_longitudinal_frequency_at_gamma_cm-1": 690, "frequencies_at_zone_boundary_cm-1": {"q = (0, 0, 1)": [-63, -33, 47, 47, 57, 57, 60, 68, 87, 90, 90, 92, 100, 102, 102, 119, 122, 127, 127, 130, 130, 140, 146, 158, 169, 169, 174, 175, 175, 177, 196, 203, 203, 205, 206, 212, 212, 219, 219, 219, 220, 220, 232, 237, 242, 244, 244, 251, 261, 261, 269, 269, 273, 273, 281, 289, 292, 296, 299, 299, 305, 307, 514, 514, 529, 532, 540, 546, 546, 552, 552, 554, 555, 555, 578, 585, 585, 587, 652, 658, 684, 684, 688, 688], "q = (1/2, 1/2, 0)": [-55, -51, 52, 55, 56, 61, 66, 72, 72, 76, 80, 81, 88, 98, 100, 113, 116, 117, 122, 127, 130, 136, 157, 166, 167, 167, 170, 175, 177, 182, 187, 188, 198, 200, 203, 206, 208, 224, 226, 230, 231, 237, 240, 240, 243, 243, 244, 245, 248, 250, 269, 272, 275, 279, 280, 287, 289, 290, 301, 301, 308, 315, 512, 515, 538, 541, 541, 543, 544, 546, 552, 557, 560, 565, 577, 581, 584, 585, 626, 634, 683, 686, 688, 690], "q = (1/2, 0, 1/2)": [-52, -52, 52, 52, 61, 61, 67, 67, 73, 73, 86, 86, 99, 99, 104, 104, 120, 120, 128, 128, 135, 135, 149, 149, 168, 168, 174, 174, 182, 182, 188, 188, 200, 200, 207, 207, 215, 215, 227, 227, 229, 229, 232, 232, 245, 245, 249, 249, 255, 255, 272, 272, 276, 276, 284, 284, 287, 287, 300, 300, 309, 309, 518, 518, 537, 537, 542, 542, 548, 548, 554, 554, 558, 558, 578, 578, 589, 589, 634, 634, 683, 683, 690, 690]}, "dispersion_cm-1": {"(ζ, 0, 0)": {"ζ = 0": [-61, -45, 0, 0, 0, 53, 60, 60, 77, 77, 85, 87, 90, 101, 105, 114, 114, 116, 116, 126, 127, 146, 151, 151, 156, 166, 172, 180, 180, 186, 188, 194, 194, 205, 208, 208, 209, 210, 226, 226, 227, 229, 229, 246, 247, 249, 250, 254, 255, 255, 262, 273, 279, 280, 280, 285, 289, 291, 297, 302, 306, 311, 515, 525, 538, 541, 544, 545, 545, 549, 557, 559, 560, 560, 567, 582, 583, 599, 607, 621, 683, 687, 688, 690], "ζ = 1/2*": [-54, -49, 38, 49, 54, 62, 76, 78, 79, 80, 84, 85, 88, 100, 101, 108, 114, 122, 124, 127, 136, 138, 150, 152, 165, 168, 168, 172, 182, 184, 185, 196, 199, 199, 205, 208, 215, 223, 223, 225, 228, 228, 233, 236, 242, 248, 248, 250, 254, 256, 269, 271, 274, 281, 281, 286, 287, 288, 300, 301, 307, 312, 514, 518, 536, 540, 540, 543, 546, 549, 553, 553, 556, 560, 575, 580, 586, 592, 630, 637, 681, 684, 690, 691], "ζ = 1": [-63, -33, 47, 47, 57, 57, 60, 68, 87, 90, 90, 92, 100, 102, 102, 119, 122, 127, 127, 130, 130, 140, 146, 158, 169, 169, 174, 175, 175, 177, 196, 203, 203, 205, 206, 212, 212, 219, 219, 219, 220, 220, 232, 237, 242, 244, 244, 251, 261, 261, 269, 269, 273, 273, 281, 289, 292, 296, 299, 299, 305, 307, 514, 514, 529, 532, 540, 546, 546, 552, 552, 554, 555, 555, 578, 585, 585, 587, 652, 658, 684, 684, 688, 688]}, "(ζ, ζ, 0)": {"ζ = 0": [-61, -45, 0, 0, 0, 53, 60, 60, 77, 77, 85, 87, 90, 101, 105, 114, 114, 116, 116, 126, 127, 146, 151, 151, 156, 166, 172, 180, 180, 186, 188, 194, 194, 205, 208, 208, 209, 210, 226, 226, 227, 229, 229, 246, 247, 249, 250, 254, 255, 255, 262, 273, 279, 280, 280, 285, 289, 291, 297, 302, 306, 311, 515, 525, 538, 541, 544, 545, 545, 549, 557, 559, 560, 560, 567, 582, 583, 599, 607, 621, 683, 687, 688, 690], "ζ = 1/4*": [-57, -50, 27, 38, 52, 56, 67, 71, 76, 77, 80, 86, 91, 99, 101, 103, 113, 117, 126, 127, 129, 139, 153, 157, 161, 164, 175, 178, 181, 181, 186, 191, 196, 201, 203, 206, 214, 219, 222, 227, 228, 232, 236, 243, 244, 248, 248, 249, 250, 254, 267, 273, 275, 279, 283, 285, 287, 288, 300, 301, 308, 313, 515, 519, 539, 539, 542, 543, 545, 545, 554, 557, 560, 564, 571, 581, 584, 597, 614, 629, 683, 685, 688, 691], "ζ = 1/2": [-55, -51, 52, 55, 56, 61, 66, 72, 72, 76, 80, 81, 88, 98, 100, 113, 116, 117, 122, 127, 130, 136, 157, 166, 167, 167, 170, 175, 177, 182, 187, 188, 198, 200, 203, 206, 208, 224, 226, 230, 231, 237, 240, 240, 243, 243, 244, 245, 248, 250, 269, 272, 275, 279, 280, 287, 289, 290, 301, 301, 308, 315, 512, 515, 538, 541, 541, 543, 544, 546, 552, 557, 560, 565, 577, 581, 584, 585, 626, 634, 683, 686, 688, 690]}, "(0, 0, ζ)": {"ζ = 0": [-61, -44, 0, 0, 0, 53, 60, 60, 77, 77, 85, 87, 90, 101, 101, 114, 114, 116, 126, 126, 140, 146, 151, 151, 156, 166, 172, 172, 180, 180, 186, 194, 194, 208, 208, 208, 209, 211, 226, 226, 228, 229, 229, 246, 246, 249, 250, 254, 255, 255, 268, 273, 273, 280, 280, 285, 289, 291, 297, 297, 306, 311, 515, 515, 538, 544, 545, 545, 549, 549, 557, 559, 560, 560, 567, 583, 583, 599, 607, 642, 683, 683, 687, 688], "ζ = 1/2*": [-61, -39, 47, 47, 58, 58, 58, 69, 76, 80, 80, 88, 91, 91, 99, 107, 123, 123, 129, 138, 138, 145, 148, 156, 162, 162, 166, 171, 182, 182, 196, 201, 201, 205, 207, 207, 207, 212, 222, 224, 224, 225, 231, 245, 245, 245, 245, 254, 258, 258, 271, 271, 274, 277, 277, 287, 291, 293, 298, 298, 307, 308, 518, 518, 534, 540, 540, 540, 544, 546, 546, 554, 564, 564, 574, 585, 585, 596, 626, 650, 683, 683, 687, 688], "ζ = 1": [-63, -33, 47, 47, 57, 57, 60, 68, 87, 90, 90, 92, 100, 102, 102, 119, 122, 127, 127, 130, 130, 140, 146, 158, 169, 169, 174, 175, 175, 177, 196, 203, 203, 205, 206, 212, 212, 219, 219, 219, 220, 220, 232, 237, 242, 244, 244, 251, 261, 261, 269, 269, 273, 273, 281, 289, 292, 296, 299, 299, 305, 307, 514, 514, 529, 532, 540, 546, 546, 552, 552, 554, 555, 555, 578, 585, 585, 587, 652, 658, 684, 684, 688, 688]}}, "density_of_states": {"bin_width_cm-1": 40, "percent_of_modes": [0, 9, 8, 8, 10, 13, 12, 9, 0, 0, 0, 0, 2, 11, 6, 2, 0, 5], "percent_imaginary": 2.4}, "mean_frequency_cm-1": null, "zero_point_energy_meV_per_atom": null, "vibrational_entropy_J_per_K_mol_atoms": null, "isochoric_heat_capacity_J_per_K_mol_atoms": null}, "ground_state": {"method": "r²SCAN", "program": "our DFT code", "energy_above_hull_meV_per_atom": 29, "magnetic_order": "none"}, "notes_on_the_results": {"notes": ["There are imaginary modes at 4 of the 4 wavevectors that were calculated. The lowest calculated mode is 63i cm⁻¹ at the zone-boundary point q = (0, 0, 1). It has 98% of its kinetic energy on F, and moves the atoms mostly along c. F moves furthest. So the crystal would distort at 0 K, unless zero-point motion prevents it. Heat can make such a structure stable, which harmonic phonons can't show.", "The sums over the modes don't count as values, since they need every mode to be real. With every imaginary mode, which is 2.4% of all, taken as a real one of the same size, the sums over the zone give a mean frequency of 287 cm⁻¹, a zero-point energy of 53.4 meV per atom, and at 298 K an entropy of 25.6 and a heat capacity of 20.6 J/(K·mol of atoms). The lowest gap in the spectrum runs from 315 to 512 cm⁻¹."]}, "run_times": {"this_property": ["Our DFT code, r²SCAN single point (28 atoms, 4×4×4 k-mesh): 42 s on 4 vCPUs (Intel Xeon).", "Our DFT code, r²SCAN single point, 55 runs: from 13 s (28 atoms, 4×4×4 k-mesh) to 2.1 min (56 atoms, 32 k-points) on 16 vCPUs, summing to 48 min.", "Our DFT code, r²SCAN DFPT permittivity and Born charges with their ground state (28 atoms, 45 k-points, further k-points of its own for the field's response): 2.0 min on 16 vCPUs (Intel Xeon).", "phonopy, phonon spectrum and thermal properties from given force constants (28 atoms): 22 s on 4 vCPUs (Intel Xeon).", "phonopy, phonon density of states from given force constants (28 atoms): 8 s on 4 vCPUs (Intel Xeon).", "phonopy, phonon dispersion from given force constants (28 atoms): 2 s on 4 vCPUs (Intel Xeon).", "Together these used 13 vCPU-hours."]}}